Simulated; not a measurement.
{"material": "Re₂P on Ge(001)", "family": "metallic compounds on silicon and germanium", "design": {"semiconductor": "Ge", "face": "(001)", "contact": "Re2P"}, "name": "Re₂P on Ge(001)", "semiconductor": "Ge", "semiconductor_face": "(001)", "contact": "Re2P", "contact_structure": "relaxed from COD 9009204", "contact_space_group": "Pnma", "spin": "none, so any magnetic order is left out", "terminating_element": null, "segregated_element": null, "method": "Periodic cells of alternating semiconductor and contact, each with two interfaces and its own orientation of the contact, which takes the strain. The learned potential PET-MAD chose each cell's endings and arrangement. Our DFT code then relaxed all but the semiconductor's middle in r²SCAN (PAW, 480 eV). A barrier joins r²SCAN's Fermi level to the bulk's HSE06 band edges through the electrostatic potential in that middle, with spin–orbit coupling in the valence edge. It and the interface energy are means of the cell's two interfaces. The interface energy is against the bulk semiconductor and the strained contact, whose strain energy is the learned potential's, at the chemical potentials given, which are in the middle of any range that is left free, and against the pure element for any added atoms. That with no reservoir has each cell at the potentials that favour it least, of those that the two crystals allow. A relaxation has settled once its forces are under 0.12 eV/Å and the next step promises under 0.03 eV, or once they are under 0.35 eV/Å and two steps have gained under 0.03 eV.", "check_against_measurements": {"summary": "This method failed its comparison with measurements on such contacts. Against published barriers of 12 compound contacts on Si and Ge, half of them sputtered nitrides and most with one reading, it was 0.30 eV off (root mean square). The difference between two contacts was 0.36 eV off, which is worse than the 0.26 eV of predicting none, and had the right sign in only 7 of 18 pairs that differ by 0.2 eV or more. Three of the nitrides, including the worst miss, had an amorphous layer at the interface, which the calculation lacks, but it fails without them too. SiGe and interface energies are unchecked. So these values are this method's, and aren't known to be a real contact's.", "properties": {}}, "known_limit": "In the comparison with measurements, six of the seven contacts on Ge whose electron barriers were calculated under 0.35 eV measure 0.49 to 0.60 eV. So a low calculated electron barrier on Ge, or a high one for holes, is probably not a real contact's.", "notes": ["every interface is clean and at 0 K; the search lets the outer 3 to 4 Å of each crystal mix, which for a reactive metal can take up most or all of the contact, as that may be only 11 Å thick", "the search is short and can miss the lowest arrangement, and the barriers have no image lowering or band bending", "the k-mesh is shifted to leave out the zone's centre, so states at a band's very edge aren't sampled; a negative barrier means that the Fermi level lies in the band, and its size is rough", "VASP supplied the band edges' small steps from the k-mesh to the true extrema, and the spin–orbit shift"], "caution": "Some of these results are doubtful; see the notes after them.", "electron_barrier_eV": 0.61, "hole_barrier_eV": 0.05, "hse06_band_gap_eV": 0.65, "interface_energy_J_per_m2": 1.48, "interface_energy_with_no_reservoir_J_per_m2": 1.67, "values_are": "means over the cells", "cells_without_a_result": 0, "barrier_standard_error_eV": 0.08, "barrier_standard_error_is": "from the 0.14 eV by which such a contact's cells usually scatter", "chemical_potentials_against_the_elements_eV": {"Ge": 0.0, "Re": -0.23, "P": -0.46}, "cells": [{"contact_face": "(101)", "contact_strains_percent": [-1.1, -3.6], "area_angstrom2": 64.4, "formula": "Ge72P29Re48", "electron_barrier_eV": 0.62, "hole_barrier_eV": 0.03, "interface_energy_J_per_m2": 1.34, "rough_electron_barriers_at_the_semiconductors_upper_and_lower_faces_from_the_field_in_its_middle_eV": [0.75, 0.5], "k_mesh": [6, 2, 1], "largest_force_eV_per_angstrom": 0.058, "relaxation_settled": true, "thickest_mixed_layer_angstrom": 0.5, "contact_atoms": 77, "contact_atoms_over_3.6_angstrom_from_the_semiconductors": 59, "structure_from_the_learned_potential": {"lattice_angstrom": [[4.013, 4.013, 0.0], [-8.027, 8.027, 0.0], [-0.249, -3.662, 42.564]], "species": ["Re", "Re", "Re", "Re", "Re", "Re", "Re", "Re", "Re", "Re", "P", "P", "Re", "Re", "P", "P", "P", "P", "Ge", "P", "Ge", "Ge", "Ge", "Ge", "Ge", "Ge", "Ge", "Ge", "Ge", "Ge", "Ge", "Ge", "Ge", "Ge", "Ge", "Ge", "Ge", "Ge", "Ge", "Ge", "Ge", "Ge", "Ge", "Ge", "Ge", "Ge", "Ge", "Ge", "Ge", "Ge", "Ge", "Ge", "Ge", "Ge", "Ge", "Ge", "Ge", "Ge", "Ge", "Ge", "Ge", "Ge", "Ge", "Ge", "Ge", "Ge", "Ge", "Ge", "Ge", "Ge", "Ge", "Ge", "Ge", "Ge", "Ge", "Ge", "Ge", "Ge", "Ge", "Ge", "Ge", "Ge", "Ge", "Ge", "Ge", "Ge", "Ge", "Ge", "Ge", "Ge", "Ge", "P", "P", "P", "P", "Re", "Re", "P", "P", "Re", "Re", "Re", "Re", "Re", "Re", "Re", "Re", "Re", "Re", "Re", "Re", "P", "P", "Re", "Re", "P", "P", "P", "P", "Re", "Re", "P", "P", "Re", "Re", "Re", "Re", "Re", "Re", "Re", "Re", "Re", "Re", "Re", "Re", "P", "P", "Re", "Re", "P", "P", "P", "P", "Re", "Re", "P", "P", "Re", "Re"], "cartesian_positions_angstrom": [[-2.631, 8.06, -17.631], [-4.656, 6.033, -17.604], [-5.325, 8.786, -17.57], [-3.386, 10.778, -17.519], [0.447, 4.939, -16.804], [-1.552, 2.961, -16.774], [-2.243, 5.683, -16.411], [-0.236, 7.607, -16.414], [2.955, 4.445, -16.001], [0.992, 2.273, -15.884], [-6.44, 7.934, -15.761], [-4.576, 9.964, -15.634], [-4.05, 7.496, -15.367], [-2.099, 9.525, -15.334], [1.339, 6.054, -14.87], [-0.408, 3.879, -14.864], [-3.843, 5.184, -14.68], [-1.809, 7.25, -14.535], [0.082, 0.828, -13.767], [-6.7, 6.898, -13.197], [-4.46, 7.721, -12.813], [-0.844, 4.178, -12.592], [-3.336, 4.215, -12.564], [-0.095, 2.052, -11.581], [-3.925, 9.793, -11.518], [-0.044, 6.165, -11.422], [-3.962, 6.038, -11.13], [1.993, 2.079, -10.175], [1.993, 5.962, -10.025], [-2.046, 9.907, -9.886], [-1.932, 6.156, -9.82], [-6.048, 8.06, -8.666], [-1.97, 4.005, -8.575], [2.002, 3.984, -8.581], [-1.992, 8.054, -8.334], [0.009, 0.011, -7.163], [0.014, 3.99, -7.121], [-4.09, 8.041, -7.1], [-3.94, 4.026, -7.057], [-0.0, 1.993, -5.691], [0.013, 6.003, -5.681], [-4.014, 6.041, -5.665], [-4.021, 10.056, -5.694], [-2.007, 10.033, -4.257], [2.007, 2.007, -4.257], [2.007, 6.02, -4.257], [-2.007, 6.02, -4.257], [-6.02, 8.027, -2.838], [2.007, 4.013, -2.838], [-2.007, 4.013, -2.838], [-2.007, 8.027, -2.838], [0.0, 8.027, -1.419], [-4.013, 8.027, -1.419], [4.013, 4.013, -1.419], [0.0, 4.013, -1.419], [-4.013, 6.02, 0.0], [-4.013, 10.033, 0.0], [0.0, 2.007, 0.0], [0.0, 6.02, 0.0], [2.007, 6.02, 1.419], [-2.007, 6.02, 1.419], [-2.007, 10.033, 1.419], [2.007, 2.007, 1.419], [-2.007, 4.013, 2.838], [-2.007, 8.027, 2.838], [-6.02, 8.027, 2.838], [2.007, 4.013, 2.838], [4.013, 4.013, 4.257], [0.0, 4.013, 4.257], [0.0, 8.027, 4.257], [-4.013, 8.027, 4.257], [-0.06, 2.008, 5.678], [0.009, 6.017, 5.693], [-4.031, 6.016, 5.69], [-3.96, 10.038, 5.677], [2.002, 2.039, 6.978], [-2.013, 5.98, 7.083], [-1.983, 10.015, 7.187], [-2.038, 2.018, 7.192], [-5.988, 8.158, 8.46], [1.934, 3.926, 8.516], [-1.95, 7.905, 8.573], [-2.037, 4.07, 8.636], [-0.018, 0.083, 9.82], [-4.0, 8.007, 9.931], [-0.017, 4.032, 10.078], [0.003, 7.918, 10.148], [-3.174, 10.132, 10.922], [-0.828, 1.964, 11.221], [-4.666, 6.025, 11.292], [0.605, 5.897, 11.674], [-5.067, 8.565, 13.07], [-3.083, 10.508, 13.207], [1.795, 3.704, 13.356], [-0.164, 1.69, 13.446], [-4.808, 6.314, 13.89], [-2.852, 8.303, 13.986], [-2.344, 5.843, 14.068], [-0.372, 7.892, 14.111], [0.139, 5.462, 14.328], [-1.898, 3.412, 14.511], [-6.706, 8.217, 14.851], [-4.717, 10.171, 14.917], [2.63, 4.869, 15.284], [0.643, 2.902, 15.299], [-3.531, 5.045, 15.994], [-1.53, 7.029, 16.002], [-2.279, 9.789, 16.116], [-4.288, 7.778, 16.135], [1.002, 6.512, 16.743], [-0.996, 4.518, 16.752], [-0.557, 2.052, 17.154], [1.44, 4.082, 17.166], [-4.018, 11.526, 17.347], [-6.028, 9.517, 17.348], [-1.215, 8.726, 17.989], [-3.222, 6.722, 18.0], [-5.857, 7.344, 18.114], [-3.845, 9.346, 18.101], [-3.042, 4.536, 18.77], [-1.035, 6.545, 18.774], [1.52, 5.998, 19.047], [-0.485, 3.992, 19.047], [-0.01, 1.507, 19.369], [2.002, 3.507, 19.366], [-4.8, 6.294, 19.968], [-2.796, 8.304, 19.963], [-3.495, 11.01, 20.188], [-5.502, 9.002, 20.189], [-1.667, 3.163, 20.873], [0.34, 5.168, 20.873], [-0.353, 7.868, 21.088], [-2.358, 5.868, 21.085], [2.869, 4.642, 21.701], [0.87, 2.634, 21.705], [-6.69, 8.181, 22.014], [-4.678, 10.186, 22.015], [-2.113, 9.628, 22.266], [-4.127, 7.626, 22.288], [0.676, 6.837, 22.973], [-1.324, 4.827, 22.961], [-3.923, 5.425, 23.017], [-1.934, 7.443, 23.052], [-1.158, 2.649, 23.709], [0.849, 4.66, 23.722], [3.422, 4.089, 23.909], [1.439, 2.082, 23.919], [-6.176, 7.647, 24.289], [-4.157, 9.669, 24.318]]}, "structure_relaxed_in_r2scan": {"lattice_angstrom": [[4.013, 4.013, 0.0], [-8.027, 8.027, 0.0], [-0.231, -3.576, 42.457]], "species": ["Re", "Re", "Re", "Re", "Re", "Re", "Re", "Re", "Re", "Re", "P", "P", "Re", "Re", "P", "P", "P", "P", "Ge", "P", "Ge", "Ge", "Ge", "Ge", "Ge", "Ge", "Ge", "Ge", "Ge", "Ge", "Ge", "Ge", "Ge", "Ge", "Ge", "Ge", "Ge", "Ge", "Ge", "Ge", "Ge", "Ge", "Ge", "Ge", "Ge", "Ge", "Ge", "Ge", "Ge", "Ge", "Ge", "Ge", "Ge", "Ge", "Ge", "Ge", "Ge", "Ge", "Ge", "Ge", "Ge", "Ge", "Ge", "Ge", "Ge", "Ge", "Ge", "Ge", "Ge", "Ge", "Ge", "Ge", "Ge", "Ge", "Ge", "Ge", "Ge", "Ge", "Ge", "Ge", "Ge", "Ge", "Ge", "Ge", "Ge", "Ge", "Ge", "Ge", "Ge", "Ge", "Ge", "P", "P", "P", "P", "Re", "Re", "P", "P", "Re", "Re", "Re", "Re", "Re", "Re", "Re", "Re", "Re", "Re", "Re", "Re", "P", "P", "Re", "Re", "P", "P", "P", "P", "Re", "Re", "P", "P", "Re", "Re", "Re", "Re", "Re", "Re", "Re", "Re", "Re", "Re", "Re", "Re", "P", "P", "Re", "Re", "P", "P", "P", "P", "Re", "Re", "P", "P", "Re", "Re"], "cartesian_positions_angstrom": [[-2.718, 8.022, -17.59], [-4.718, 6.006, -17.561], [-5.378, 8.717, -17.471], [-3.425, 10.709, -17.429], [0.422, 4.871, -16.752], [-1.59, 2.885, -16.733], [-2.255, 5.582, -16.386], [-0.26, 7.53, -16.385], [2.978, 4.324, -15.951], [0.978, 2.228, -15.849], [-6.489, 7.866, -15.656], [-4.606, 9.882, -15.538], [-4.081, 7.411, -15.337], [-2.129, 9.453, -15.3], [1.178, 6.12, -14.852], [-0.481, 3.854, -14.831], [-3.874, 5.113, -14.638], [-1.855, 7.175, -14.448], [0.047, 0.834, -13.7], [-6.755, 6.872, -13.152], [-4.516, 7.72, -12.772], [-0.844, 4.188, -12.522], [-3.32, 4.212, -12.494], [-0.081, 2.073, -11.515], [-3.964, 9.775, -11.459], [-0.025, 6.174, -11.368], [-3.963, 6.05, -11.1], [1.983, 2.084, -10.104], [2.001, 5.966, -9.962], [-2.044, 9.905, -9.867], [-1.935, 6.156, -9.788], [-6.054, 8.048, -8.641], [-1.972, 4.01, -8.549], [1.999, 3.989, -8.529], [-1.989, 8.057, -8.316], [0.01, 0.011, -7.135], [0.005, 4.001, -7.1], [-4.088, 8.037, -7.093], [-3.942, 4.029, -7.044], [0.0, 1.999, -5.681], [0.01, 6.01, -5.672], [-4.014, 6.04, -5.659], [-4.02, 10.05, -5.687], [-2.007, 10.033, -4.257], [2.007, 2.007, -4.257], [2.007, 6.02, -4.257], [-2.007, 6.02, -4.257], [-6.02, 8.027, -2.838], [2.007, 4.013, -2.838], [-2.007, 4.013, -2.838], [-2.007, 8.027, -2.838], [0.0, 8.027, -1.419], [-4.013, 8.027, -1.419], [4.013, 4.013, -1.419], [0.0, 4.013, -1.419], [-4.013, 6.02, 0.0], [-4.013, 10.033, 0.0], [0.0, 2.007, 0.0], [0.0, 6.02, 0.0], [2.007, 6.02, 1.419], [-2.007, 6.02, 1.419], [-2.007, 10.033, 1.419], [2.007, 2.007, 1.419], [-2.007, 4.013, 2.838], [-2.007, 8.027, 2.838], [-6.02, 8.027, 2.838], [2.007, 4.013, 2.838], [4.013, 4.013, 4.257], [0.0, 4.013, 4.257], [0.0, 8.027, 4.257], [-4.013, 8.027, 4.257], [-0.058, 2.007, 5.671], [0.019, 6.016, 5.684], [-4.023, 6.018, 5.684], [-3.95, 10.035, 5.673], [2.007, 2.035, 6.956], [-2.0, 5.978, 7.064], [-1.973, 10.003, 7.179], [-2.029, 2.025, 7.184], [-5.984, 8.152, 8.426], [1.936, 3.926, 8.484], [-1.928, 7.898, 8.55], [-2.021, 4.073, 8.617], [-0.017, 0.076, 9.77], [-3.999, 8.008, 9.879], [0.009, 4.049, 10.064], [0.023, 7.925, 10.126], [-3.189, 10.12, 10.866], [-0.805, 1.967, 11.172], [-4.688, 6.05, 11.226], [0.644, 5.899, 11.648], [-5.091, 8.596, 13.022], [-3.087, 10.517, 13.17], [1.942, 3.577, 13.338], [-0.081, 1.583, 13.39], [-4.811, 6.309, 13.836], [-2.89, 8.343, 13.984], [-2.381, 5.865, 14.014], [-0.383, 7.912, 14.053], [0.05, 5.533, 14.317], [-1.935, 3.448, 14.502], [-6.715, 8.214, 14.864], [-4.718, 10.191, 14.927], [2.633, 4.87, 15.231], [0.625, 2.889, 15.199], [-3.549, 5.054, 15.942], [-1.54, 7.038, 15.933], [-2.243, 9.76, 16.109], [-4.252, 7.742, 16.119], [0.985, 6.513, 16.717], [-1.006, 4.524, 16.751], [-0.583, 2.085, 17.106], [1.404, 4.096, 17.103], [-4.019, 11.527, 17.291], [-6.035, 9.528, 17.295], [-1.242, 8.756, 18.002], [-3.249, 6.751, 18.01], [-5.88, 7.369, 18.11], [-3.85, 9.347, 18.053], [-3.058, 4.552, 18.714], [-1.052, 6.564, 18.732], [1.539, 5.983, 18.992], [-0.471, 3.965, 18.999], [-0.017, 1.508, 19.289], [1.997, 3.508, 19.282], [-4.825, 6.322, 19.937], [-2.826, 8.332, 19.924], [-3.515, 11.025, 20.149], [-5.52, 9.024, 20.145], [-1.669, 3.165, 20.826], [0.334, 5.176, 20.816], [-0.359, 7.87, 21.033], [-2.36, 5.864, 21.026], [2.842, 4.667, 21.69], [0.84, 2.666, 21.698], [-6.73, 8.224, 21.957], [-4.714, 10.22, 21.968], [-2.125, 9.634, 22.235], [-4.128, 7.631, 22.25], [0.669, 6.845, 22.896], [-1.341, 4.837, 22.893], [-3.937, 5.435, 22.956], [-1.932, 7.438, 22.971], [-1.172, 2.664, 23.66], [0.825, 4.678, 23.686], [3.45, 4.065, 23.852], [1.454, 2.059, 23.861], [-6.176, 7.655, 24.184], [-4.171, 9.676, 24.234]]}}, {"contact_face": "(001)", "contact_strains_percent": [2.7, -3.6], "area_angstrom2": 64.4, "formula": "Ge60P27Re47", "electron_barrier_eV": 0.49, "hole_barrier_eV": 0.16, "interface_energy_J_per_m2": 1.39, "rough_electron_barriers_at_the_semiconductors_upper_and_lower_faces_from_the_field_in_its_middle_eV": [0.38, 0.6], "k_mesh": [4, 4, 1], "largest_force_eV_per_angstrom": 0.166, "relaxation_settled": true, "thickest_mixed_layer_angstrom": 0.0, "contact_atoms": 74, "contact_atoms_over_3.6_angstrom_from_the_semiconductors": 53, "structure_from_the_learned_potential": {"lattice_angstrom": [[8.027, 0.0, 0.0], [0.0, 8.027, 0.0], [-0.062, 3.117, 37.204]], "species": ["Re", "Re", "Re", "Re", "Re", "Re", "Re", "Re", "P", "P", "P", "P", "Re", "Re", "Re", "Re", "P", "P", "Ge", "Ge", "Ge", "Ge", "Ge", "Ge", "Ge", "Ge", "Ge", "Ge", "Ge", "Ge", "Ge", "Ge", "Ge", "Ge", "Ge", "Ge", "Ge", "Ge", "Ge", "Ge", "Ge", "Ge", "Ge", "Ge", "Ge", "Ge", "Ge", "Ge", "Ge", "Ge", "Ge", "Ge", "Ge", "Ge", "Ge", "Ge", "Ge", "Ge", "Ge", "Ge", "Ge", "Ge", "Ge", "Ge", "Ge", "Ge", "Ge", "Ge", "Ge", "Ge", "Ge", "Ge", "Ge", "Ge", "Ge", "Ge", "Ge", "Ge", "P", "Re", "Re", "Re", "P", "P", "P", "P", "Re", "Re", "Re", "Re", "Re", "Re", "Re", "Re", "P", "P", "P", "P", "Re", "Re", "Re", "Re", "Re", "Re", "Re", "Re", "P", "P", "P", "P", "Re", "Re", "Re", "Re", "Re", "Re", "Re", "Re", "P", "P", "P", "P", "Re", "Re", "Re", "Re", "Re", "Re", "Re", "Re", "P", "P", "P", "P"], "cartesian_positions_angstrom": [[0.472, 1.171, -14.37], [4.485, 5.185, -14.371], [2.486, 7.209, -14.319], [6.499, 3.196, -14.319], [6.507, 7.159, -13.598], [2.494, 3.146, -13.597], [4.495, 1.152, -13.523], [0.482, 5.166, -13.522], [6.674, 1.26, -12.766], [2.66, 5.274, -12.767], [4.629, 3.375, -12.681], [0.615, 7.388, -12.68], [2.186, 0.986, -12.131], [6.199, 5.0, -12.132], [4.136, 6.804, -11.956], [0.122, 2.791, -11.955], [4.335, 1.011, -11.141], [0.322, 5.024, -11.141], [6.344, 2.083, -10.033], [2.331, 6.096, -10.034], [5.584, 6.062, -9.946], [1.571, 2.049, -9.946], [6.152, 0.028, -8.57], [2.138, 4.042, -8.57], [5.914, 4.033, -8.526], [1.9, 0.018, -8.527], [8.048, 4.069, -7.214], [4.034, 0.058, -7.214], [4.007, 3.969, -7.018], [8.021, 7.983, -7.018], [4.015, 6.066, -5.717], [4.013, 1.964, -5.654], [0.0, 5.976, -5.655], [0.002, 2.052, -5.716], [6.02, 2.007, -4.257], [6.02, 6.02, -4.257], [2.007, 2.007, -4.257], [2.007, 6.02, -4.257], [6.02, 4.013, -2.838], [6.02, 8.027, -2.838], [2.007, 4.013, -2.838], [2.007, 8.027, -2.838], [0.0, 0.0, -1.419], [0.0, 4.013, -1.419], [4.013, 0.0, -1.419], [4.013, 4.013, -1.419], [0.0, 2.007, 0.0], [0.0, 6.02, 0.0], [4.013, 2.007, 0.0], [4.013, 6.02, 0.0], [2.007, 6.02, 1.419], [2.007, 2.007, 1.419], [6.02, 6.02, 1.419], [6.02, 2.007, 1.419], [2.007, 8.027, 2.838], [2.007, 4.013, 2.838], [6.02, 8.027, 2.838], [6.02, 4.013, 2.838], [4.013, 4.013, 4.257], [4.013, 0.0, 4.257], [8.027, 4.013, 4.257], [8.027, 0.0, 4.257], [4.015, 6.012, 5.744], [3.963, 2.007, 5.668], [8.026, 6.03, 5.673], [8.043, 1.996, 5.664], [6.003, 2.067, 7.0], [1.988, 1.876, 7.142], [6.076, 6.038, 7.169], [1.947, 5.948, 7.171], [6.2, 0.16, 8.465], [1.834, 3.862, 8.533], [6.152, 3.947, 8.553], [2.04, 7.926, 8.677], [3.968, 4.528, 9.438], [4.304, 0.106, 10.04], [7.998, 0.891, 10.072], [0.272, 3.296, 10.382], [6.362, 6.197, 10.477], [6.051, 4.013, 11.22], [2.088, 7.98, 11.245], [4.129, 5.989, 11.376], [4.534, 2.416, 11.829], [0.594, 6.429, 11.931], [2.565, 4.401, 11.996], [6.695, 0.532, 12.007], [4.467, 0.297, 12.728], [0.412, 4.302, 12.789], [6.44, 6.303, 12.823], [2.448, 2.246, 12.82], [6.389, 2.286, 13.566], [2.431, 6.318, 13.58], [4.44, 4.295, 13.576], [0.409, 0.224, 13.602], [6.516, 4.364, 14.65], [4.493, 6.359, 14.676], [0.498, 2.374, 14.509], [2.5, 0.36, 14.638], [0.146, 6.012, 15.083], [6.145, 0.004, 15.067], [2.128, 3.999, 15.057], [4.144, 2.005, 15.036], [6.547, 2.398, 16.34], [4.548, 4.412, 16.341], [0.524, 0.388, 16.346], [2.544, 6.415, 16.353], [0.199, 4.064, 16.748], [6.226, 6.091, 16.739], [2.191, 2.074, 16.732], [4.215, 0.07, 16.741], [0.246, 6.128, 17.843], [6.263, 0.112, 17.841], [2.254, 4.122, 17.839], [4.252, 2.118, 17.83], [6.262, 4.121, 18.57], [4.259, 6.13, 18.583], [0.244, 2.116, 18.581], [2.249, 0.109, 18.573], [6.217, 2.078, 19.685], [4.218, 4.08, 19.683], [0.205, 0.066, 19.683], [2.207, 6.091, 19.687], [0.527, 4.406, 20.081], [6.555, 6.414, 20.093], [2.541, 2.401, 20.09], [4.539, 0.394, 20.079], [6.155, 4.013, 21.344], [4.147, 6.014, 21.358], [0.133, 2.0, 21.358], [2.141, 0.0, 21.345], [0.491, 6.388, 21.811], [6.49, 0.328, 21.726], [2.477, 4.342, 21.727], [4.504, 2.375, 21.811]]}, "structure_relaxed_in_r2scan": {"lattice_angstrom": [[8.027, 0.0, 0.0], [0.0, 8.027, 0.0], [-0.022, 3.138, 37.248]], "species": ["Re", "Re", "Re", "Re", "Re", "Re", "Re", "Re", "P", "P", "P", "P", "Re", "Re", "Re", "Re", "P", "P", "Ge", "Ge", "Ge", "Ge", "Ge", "Ge", "Ge", "Ge", "Ge", "Ge", "Ge", "Ge", "Ge", "Ge", "Ge", "Ge", "Ge", "Ge", "Ge", "Ge", "Ge", "Ge", "Ge", "Ge", "Ge", "Ge", "Ge", "Ge", "Ge", "Ge", "Ge", "Ge", "Ge", "Ge", "Ge", "Ge", "Ge", "Ge", "Ge", "Ge", "Ge", "Ge", "Ge", "Ge", "Ge", "Ge", "Ge", "Ge", "Ge", "Ge", "Ge", "Ge", "Ge", "Ge", "Ge", "Ge", "Ge", "Ge", "Ge", "Ge", "P", "Re", "Re", "Re", "P", "P", "P", "P", "Re", "Re", "Re", "Re", "Re", "Re", "Re", "Re", "P", "P", "P", "P", "Re", "Re", "Re", "Re", "Re", "Re", "Re", "Re", "P", "P", "P", "P", "Re", "Re", "Re", "Re", "Re", "Re", "Re", "Re", "P", "P", "P", "P", "Re", "Re", "Re", "Re", "Re", "Re", "Re", "Re", "P", "P", "P", "P"], "cartesian_positions_angstrom": [[0.441, 1.167, -14.366], [4.455, 5.179, -14.366], [2.456, 7.194, -14.323], [6.468, 3.183, -14.319], [6.464, 7.155, -13.602], [2.448, 3.137, -13.599], [4.48, 1.158, -13.542], [0.471, 5.17, -13.549], [6.645, 1.229, -12.737], [2.633, 5.24, -12.738], [4.566, 3.36, -12.645], [0.555, 7.372, -12.652], [2.174, 0.963, -12.163], [6.188, 4.978, -12.172], [4.091, 6.836, -11.984], [0.081, 2.827, -11.99], [4.302, 1.021, -11.141], [0.287, 5.039, -11.146], [6.361, 2.118, -10.014], [2.348, 6.136, -10.017], [5.604, 6.06, -10.001], [1.592, 2.056, -9.999], [6.179, 0.02, -8.6], [2.16, 4.041, -8.596], [5.911, 4.057, -8.513], [1.9, 0.047, -8.514], [8.062, 4.069, -7.224], [4.053, 0.056, -7.227], [4.008, 3.971, -7.005], [8.023, 7.987, -7.006], [4.016, 6.073, -5.719], [4.014, 1.958, -5.655], [0.001, 5.973, -5.657], [0.003, 2.059, -5.718], [6.02, 2.007, -4.257], [6.02, 6.02, -4.257], [2.007, 2.007, -4.257], [2.007, 6.02, -4.257], [6.02, 4.013, -2.838], [6.02, 8.027, -2.838], [2.007, 4.013, -2.838], [2.007, 8.027, -2.838], [0.0, 0.0, -1.419], [0.0, 4.013, -1.419], [4.013, 0.0, -1.419], [4.013, 4.013, -1.419], [0.0, 2.007, 0.0], [0.0, 6.02, 0.0], [4.013, 2.007, 0.0], [4.013, 6.02, 0.0], [2.007, 6.02, 1.419], [2.007, 2.007, 1.419], [6.02, 6.02, 1.419], [6.02, 2.007, 1.419], [2.007, 8.027, 2.838], [2.007, 4.013, 2.838], [6.02, 8.027, 2.838], [6.02, 4.013, 2.838], [4.013, 4.013, 4.257], [4.013, 0.0, 4.257], [8.027, 4.013, 4.257], [8.027, 0.0, 4.257], [4.021, 6.015, 5.742], [3.958, 2.005, 5.665], [8.03, 6.035, 5.677], [8.042, 1.994, 5.655], [6.001, 2.104, 6.988], [1.978, 1.845, 7.146], [6.079, 6.07, 7.175], [1.957, 5.918, 7.183], [6.208, 0.197, 8.45], [1.85, 3.818, 8.556], [6.203, 3.986, 8.555], [2.038, 7.878, 8.711], [3.997, 4.562, 9.384], [4.326, 0.157, 10.109], [7.993, 0.922, 10.097], [0.263, 3.303, 10.383], [6.384, 6.191, 10.469], [6.072, 4.035, 11.278], [2.075, 8.004, 11.244], [4.148, 5.982, 11.393], [4.514, 2.424, 11.823], [0.592, 6.411, 11.894], [2.562, 4.388, 11.975], [6.695, 0.54, 12.012], [4.465, 0.294, 12.768], [0.43, 4.313, 12.784], [6.428, 6.298, 12.833], [2.476, 2.283, 12.851], [6.394, 2.28, 13.585], [2.439, 6.342, 13.562], [4.463, 4.316, 13.599], [0.404, 0.224, 13.61], [6.529, 4.364, 14.684], [4.477, 6.358, 14.728], [0.496, 2.362, 14.573], [2.493, 0.352, 14.694], [0.151, 6.028, 15.089], [6.134, -0.005, 15.067], [2.146, 4.024, 15.073], [4.142, 2.009, 15.053], [6.562, 2.403, 16.362], [4.547, 4.409, 16.377], [0.533, 0.406, 16.368], [2.548, 6.419, 16.368], [0.201, 4.067, 16.778], [6.226, 6.08, 16.762], [2.206, 2.072, 16.762], [4.217, 0.071, 16.762], [0.25, 6.133, 17.861], [6.266, 0.108, 17.86], [2.258, 4.125, 17.853], [4.266, 2.116, 17.856], [6.269, 4.122, 18.617], [4.257, 6.126, 18.627], [0.244, 2.114, 18.615], [2.258, 0.107, 18.618], [6.228, 2.078, 19.723], [4.218, 4.073, 19.714], [0.208, 0.066, 19.712], [2.21, 6.092, 19.727], [0.541, 4.411, 20.111], [6.566, 6.426, 20.106], [2.542, 2.406, 20.109], [4.555, 0.404, 20.109], [6.165, 4.029, 21.396], [4.151, 6.021, 21.412], [0.134, 2.006, 21.41], [2.151, 0.012, 21.394], [0.477, 6.379, 21.787], [6.495, 0.325, 21.74], [2.484, 4.342, 21.749], [4.497, 2.366, 21.793]]}}, {"contact_face": "(001)", "contact_strains_percent": [2.9, -3.9], "area_angstrom2": 96.6, "formula": "Ge95P50Re96", "electron_barrier_eV": 0.71, "hole_barrier_eV": -0.05, "interface_energy_J_per_m2": 1.72, "k_mesh": [4, 4, 1], "largest_force_eV_per_angstrom": 0.109, "relaxation_settled": true, "thickest_mixed_layer_angstrom": 0.9, "contact_atoms": 146, "contact_atoms_over_3.6_angstrom_from_the_semiconductors": 110, "structure_from_the_learned_potential": {"lattice_angstrom": [[4.013, 8.027, 0.0], [-8.027, 8.027, 0.0], [2.922, -2.499, 43.106]], "species": ["P", "P", "P", "P", "P", "P", "Re", "Re", "Re", "Re", "Re", "Re", "Re", "Re", "Re", "Re", "Re", "Re", "P", "P", "P", "P", "P", "P", "Re", "Re", "Re", "Re", "Re", "Re", "Ge", "Ge", "Ge", "Ge", "Ge", "Ge", "Ge", "P", "Ge", "Ge", "Ge", "Ge", "Ge", "Ge", "Ge", "Ge", "Ge", "Ge", "Ge", "Ge", "Ge", "Ge", "Ge", "Ge", "Ge", "Ge", "Ge", "Ge", "Ge", "Ge", "Ge", "Ge", "Ge", "Ge", "Ge", "Ge", "Ge", "Ge", "Ge", "Ge", "Ge", "Ge", "Ge", "Ge", "Ge", "Ge", "Ge", "Ge", "Ge", "Ge", "Ge", "Ge", "Ge", "Ge", "Ge", "Ge", "Ge", "Ge", "Ge", "Ge", "Ge", "Ge", "Ge", "Ge", "Ge", "Ge", "Ge", "Ge", "Ge", "Ge", "Ge", "Ge", "Ge", "Ge", "Ge", "Ge", "Ge", "Ge", "Ge", "Ge", "Ge", "Ge", "Ge", "Ge", "Ge", "Ge", "Ge", "Ge", "Ge", "Ge", "Ge", "Ge", "Ge", "Ge", "P", "Ge", "Ge", "Re", "Re", "Re", "Re", "Re", "Re", "P", "P", "P", "P", "P", "P", "Re", "Re", "Re", "Re", "Re", "Re", "Re", "Re", "Re", "Re", "Re", "Re", "P", "P", "P", "P", "P", "P", "Re", "Re", "Re", "Re", "Re", "Re", "Re", "Re", "Re", "Re", "Re", "Re", "P", "P", "P", "P", "P", "P", "Re", "Re", "Re", "Re", "Re", "Re", "Re", "Re", "Re", "Re", "Re", "Re", "P", "P", "P", "P", "P", "P", "Re", "Re", "Re", "Re", "Re", "Re", "Re", "Re", "Re", "Re", "Re", "Re", "P", "P", "P", "P", "P", "P", "Re", "Re", "Re", "Re", "Re", "Re", "Re", "Re", "Re", "Re", "Re", "Re", "P", "P", "P", "P", "P", "P", "Re", "Re", "Re", "Re", "Re", "Re", "Re", "Re", "Re", "Re", "Re", "Re"], "cartesian_positions_angstrom": [[0.608, 9.455, -15.763], [-4.086, 12.117, -15.726], [-5.426, 9.444, -15.721], [-2.759, 14.802, -15.704], [-0.724, 6.714, -15.693], [-2.014, 4.134, -15.633], [-0.075, 2.835, -15.398], [1.277, 5.546, -15.38], [-3.435, 8.244, -15.366], [-4.785, 5.57, -15.344], [2.569, 8.228, -15.353], [-2.109, 10.911, -15.348], [-2.505, 6.046, -14.109], [0.161, 11.392, -14.098], [-1.141, 8.695, -14.101], [-4.504, 14.032, -14.082], [-5.924, 11.413, -14.068], [-7.196, 8.717, -14.07], [-1.833, 2.132, -13.718], [0.856, 7.365, -13.683], [-3.86, 10.19, -13.667], [-5.217, 7.51, -13.638], [-2.526, 12.777, -13.638], [-0.816, 5.045, -12.745], [-3.266, 8.176, -12.617], [2.751, 8.126, -12.562], [-4.66, 5.523, -12.549], [-1.882, 10.757, -12.528], [0.019, 2.84, -12.531], [1.478, 5.395, -12.446], [0.31, 11.519, -11.526], [-4.261, 14.069, -11.474], [-0.834, 8.615, -11.512], [-7.102, 8.778, -11.426], [-2.514, 6.126, -11.36], [-5.927, 11.299, -11.086], [-4.473, 9.336, -10.685], [1.489, 8.753, -10.64], [-1.624, 2.861, -10.472], [-1.998, 13.913, -10.348], [-2.293, 10.229, -9.925], [1.085, 5.807, -9.883], [-1.33, 6.104, -9.299], [-5.926, 8.01, -8.976], [1.872, 3.859, -8.572], [1.904, 7.742, -8.575], [-2.076, 12.2, -8.54], [-1.986, 8.241, -8.363], [-1.954, 3.998, -8.312], [-7.945, 8.014, -7.359], [-4.106, 12.078, -7.174], [-4.114, 8.031, -7.142], [-0.073, 12.079, -7.107], [0.038, 8.12, -7.007], [0.04, 3.903, -6.961], [0.005, 1.87, -5.679], [0.006, 6.022, -5.664], [0.009, 10.111, -5.635], [-4.011, 6.055, -5.679], [-4.032, 10.057, -5.718], [-4.017, 14.092, -5.754], [-6.02, 6.02, -4.257], [-6.02, 10.033, -4.257], [2.007, 6.02, -4.257], [-2.007, 2.007, -4.257], [-2.007, 6.02, -4.257], [-2.007, 10.033, -4.257], [-6.02, 8.027, -2.838], [-6.02, 12.04, -2.838], [2.007, 8.027, -2.838], [-2.007, 4.013, -2.838], [-2.007, 8.027, -2.838], [-2.007, 12.04, -2.838], [-4.013, 4.013, -1.419], [-4.013, 8.027, -1.419], [-4.013, 12.04, -1.419], [-8.027, 8.027, -1.419], [0.0, 4.013, -1.419], [0.0, 8.027, -1.419], [-4.013, 6.02, 0.0], [-4.013, 10.033, 0.0], [-4.013, 14.047, 0.0], [0.0, 2.007, 0.0], [0.0, 6.02, 0.0], [0.0, 10.033, 0.0], [-2.007, 2.007, 1.419], [-2.007, 6.02, 1.419], [-2.007, 10.033, 1.419], [-6.02, 6.02, 1.419], [-6.02, 10.033, 1.419], [2.007, 6.02, 1.419], [-2.007, 4.013, 2.838], [-2.007, 8.027, 2.838], [-2.007, 12.04, 2.838], [-6.02, 8.027, 2.838], [-6.02, 12.04, 2.838], [2.007, 8.027, 2.838], [-8.027, 8.027, 4.257], [0.0, 4.013, 4.257], [0.0, 8.027, 4.257], [-4.013, 4.013, 4.257], [-4.013, 8.027, 4.257], [-4.013, 12.04, 4.257], [-0.063, 2.011, 5.743], [-0.026, 6.032, 5.68], [-0.026, 9.996, 5.81], [-3.982, 5.988, 5.557], [-3.946, 10.091, 5.688], [-3.993, 14.045, 5.682], [-5.987, 10.111, 7.033], [1.995, 6.128, 7.055], [-1.896, 13.876, 6.998], [-2.091, 6.133, 7.05], [-2.056, 10.058, 7.354], [1.974, 10.025, 7.326], [-5.286, 7.955, 8.025], [2.039, 4.148, 8.452], [-2.469, 4.207, 8.595], [-2.823, 7.97, 8.594], [2.096, 7.888, 8.802], [-1.69, 12.12, 8.854], [-3.821, 12.95, 9.892], [-0.162, 7.833, 9.9], [-6.592, 7.702, 9.973], [-5.31, 10.173, 10.2], [-0.59, 5.258, 10.156], [-1.775, 2.795, 10.592], [0.016, 12.262, 10.87], [1.87, 4.304, 10.969], [3.285, 7.036, 11.0], [-1.309, 9.679, 11.078], [-2.533, 6.999, 10.993], [0.539, 1.726, 11.124], [-4.557, 6.29, 11.901], [-1.919, 11.705, 12.092], [-3.242, 8.961, 12.106], [1.435, 6.332, 12.21], [2.704, 8.906, 12.302], [0.111, 3.649, 12.368], [-3.954, 12.905, 12.488], [-5.267, 10.217, 12.549], [-6.568, 7.534, 12.531], [-1.907, 4.867, 12.529], [0.721, 10.207, 12.573], [-0.556, 7.584, 12.589], [-0.192, 12.442, 13.767], [-2.86, 7.077, 13.798], [-1.543, 9.761, 13.842], [3.183, 7.054, 13.824], [1.843, 4.422, 13.846], [0.494, 1.696, 13.86], [-2.167, 13.655, 14.139], [-3.515, 10.977, 14.198], [-4.837, 8.277, 14.196], [-1.485, 2.924, 14.259], [-0.151, 5.62, 14.226], [1.204, 8.259, 14.306], [-2.015, 4.892, 15.346], [-0.701, 7.559, 15.37], [-5.352, 10.224, 15.382], [0.649, 10.25, 15.357], [-3.99, 12.917, 15.36], [-6.688, 7.548, 15.366], [-4.354, 6.22, 16.082], [-3.026, 8.9, 16.1], [0.324, 3.549, 16.114], [-1.679, 11.572, 16.096], [1.665, 6.226, 16.105], [2.997, 8.903, 16.114], [-2.504, 6.944, 17.235], [-1.168, 9.624, 17.243], [2.196, 4.27, 17.235], [0.181, 12.298, 17.226], [3.53, 6.945, 17.239], [0.854, 1.595, 17.244], [-0.52, 5.74, 17.61], [0.814, 8.418, 17.615], [-3.86, 11.09, 17.612], [-1.858, 3.066, 17.612], [-2.523, 13.764, 17.607], [-5.203, 8.409, 17.612], [-4.242, 6.176, 18.905], [-2.906, 8.852, 18.909], [0.44, 3.506, 18.909], [-1.565, 11.532, 18.908], [1.777, 6.181, 18.907], [3.114, 8.856, 18.909], [-2.268, 4.971, 19.283], [-0.931, 7.646, 19.283], [-5.612, 10.321, 19.286], [0.407, 10.322, 19.283], [-4.275, 12.998, 19.285], [-6.952, 7.645, 19.287], [-0.407, 5.695, 20.418], [0.931, 8.37, 20.419], [-3.749, 11.046, 20.418], [-1.744, 3.02, 20.418], [-2.412, 13.721, 20.418], [-5.088, 8.368, 20.419], [-2.747, 7.026, 21.165], [-1.407, 9.704, 21.164], [1.935, 4.352, 21.162], [-0.071, 12.378, 21.164], [3.272, 7.028, 21.163], [0.597, 1.676, 21.161], [-4.608, 6.301, 22.304], [-3.27, 8.978, 22.299], [0.073, 3.626, 22.3], [-1.932, 11.654, 22.303], [1.409, 6.302, 22.302], [2.749, 8.978, 22.302], [-1.9, 4.838, 22.676], [-0.563, 7.515, 22.675], [-5.244, 10.188, 22.67], [0.777, 10.19, 22.678], [-3.908, 12.866, 22.672], [-6.583, 7.514, 22.672], [-2.861, 7.076, 23.971], [-1.522, 9.752, 23.97], [1.82, 4.398, 23.971], [-0.184, 12.424, 23.97], [3.157, 7.076, 23.969], [0.485, 1.724, 23.973], [-0.156, 5.6, 24.352], [1.191, 8.282, 24.362], [-3.502, 10.956, 24.343], [-1.489, 2.928, 24.367], [-2.16, 13.631, 24.352], [-4.839, 8.281, 24.345], [-2.022, 4.887, 25.486], [-0.671, 7.552, 25.48], [-5.361, 10.231, 25.481], [0.658, 10.232, 25.49], [-4.026, 12.91, 25.477], [-6.706, 7.559, 25.474], [-4.364, 6.217, 26.221], [-3.005, 8.885, 26.21], [0.319, 3.547, 26.225], [-1.69, 11.569, 26.222], [1.666, 6.19, 26.224], [3.037, 8.938, 26.236]]}, "structure_relaxed_in_r2scan": {"lattice_angstrom": [[4.013, 8.027, 0.0], [-8.027, 8.027, 0.0], [2.923, -2.502, 43.043]], "species": ["P", "P", "P", "P", "P", "P", "Re", "Re", "Re", "Re", "Re", "Re", "Re", "Re", "Re", "Re", "Re", "Re", "P", "P", "P", "P", "P", "P", "Re", "Re", "Re", "Re", "Re", "Re", "Ge", "Ge", "Ge", "Ge", "Ge", "Ge", "Ge", "P", "Ge", "Ge", "Ge", "Ge", "Ge", "Ge", "Ge", "Ge", "Ge", "Ge", "Ge", "Ge", "Ge", "Ge", "Ge", "Ge", "Ge", "Ge", "Ge", "Ge", "Ge", "Ge", "Ge", "Ge", "Ge", "Ge", "Ge", "Ge", "Ge", "Ge", "Ge", "Ge", "Ge", "Ge", "Ge", "Ge", "Ge", "Ge", "Ge", "Ge", "Ge", "Ge", "Ge", "Ge", "Ge", "Ge", "Ge", "Ge", "Ge", "Ge", "Ge", "Ge", "Ge", "Ge", "Ge", "Ge", "Ge", "Ge", "Ge", "Ge", "Ge", "Ge", "Ge", "Ge", "Ge", "Ge", "Ge", "Ge", "Ge", "Ge", "Ge", "Ge", "Ge", "Ge", "Ge", "Ge", "Ge", "Ge", "Ge", "Ge", "Ge", "Ge", "Ge", "Ge", "Ge", "Ge", "P", "Ge", "Ge", "Re", "Re", "Re", "Re", "Re", "Re", "P", "P", "P", "P", "P", "P", "Re", "Re", "Re", "Re", "Re", "Re", "Re", "Re", "Re", "Re", "Re", "Re", "P", "P", "P", "P", "P", "P", "Re", "Re", "Re", "Re", "Re", "Re", "Re", "Re", "Re", "Re", "Re", "Re", "P", "P", "P", "P", "P", "P", "Re", "Re", "Re", "Re", "Re", "Re", "Re", "Re", "Re", "Re", "Re", "Re", "P", "P", "P", "P", "P", "P", "Re", "Re", "Re", "Re", "Re", "Re", "Re", "Re", "Re", "Re", "Re", "Re", "P", "P", "P", "P", "P", "P", "Re", "Re", "Re", "Re", "Re", "Re", "Re", "Re", "Re", "Re", "Re", "Re", "P", "P", "P", "P", "P", "P", "Re", "Re", "Re", "Re", "Re", "Re", "Re", "Re", "Re", "Re", "Re", "Re"], "cartesian_positions_angstrom": [[0.596, 9.492, -15.679], [-4.104, 12.155, -15.664], [-5.424, 9.49, -15.67], [-2.757, 14.839, -15.664], [-0.752, 6.81, -15.677], [-2.088, 4.145, -15.646], [-0.106, 2.92, -15.331], [1.224, 5.609, -15.295], [-3.43, 8.295, -15.333], [-4.781, 5.613, -15.317], [2.578, 8.28, -15.335], [-2.124, 10.956, -15.315], [-2.504, 6.083, -14.066], [0.148, 11.43, -14.09], [-1.148, 8.744, -14.091], [-4.506, 14.084, -14.066], [-5.899, 11.435, -14.089], [-7.192, 8.767, -14.101], [-1.866, 2.13, -13.641], [0.844, 7.424, -13.59], [-3.876, 10.23, -13.564], [-5.217, 7.539, -13.6], [-2.55, 12.794, -13.555], [-0.513, 4.9, -13.456], [-3.251, 8.189, -12.576], [2.777, 8.141, -12.533], [-4.645, 5.537, -12.522], [-1.882, 10.769, -12.479], [0.046, 2.83, -12.529], [1.53, 5.42, -12.42], [0.336, 11.543, -11.513], [-4.208, 14.044, -11.449], [-0.857, 8.619, -11.492], [-7.017, 8.758, -11.51], [-2.457, 6.123, -11.443], [-5.926, 11.29, -11.069], [-4.571, 9.202, -10.616], [1.529, 8.799, -10.604], [-1.582, 2.919, -10.47], [-1.945, 13.907, -10.272], [-2.37, 10.283, -9.955], [1.054, 5.773, -9.894], [-1.348, 6.045, -9.358], [-5.838, 7.909, -8.759], [1.854, 3.836, -8.558], [1.885, 7.695, -8.576], [-2.058, 12.182, -8.493], [-1.96, 8.231, -8.457], [-1.983, 3.984, -8.301], [-7.964, 8.009, -7.331], [-4.117, 12.071, -7.166], [-4.002, 8.008, -7.088], [-0.067, 12.052, -7.068], [0.024, 8.098, -7.021], [0.021, 3.901, -6.951], [-0.001, 1.876, -5.666], [0.003, 6.016, -5.661], [0.004, 10.077, -5.626], [-4.001, 6.023, -5.655], [-4.027, 10.055, -5.709], [-4.026, 14.076, -5.74], [-6.02, 6.02, -4.257], [-6.02, 10.033, -4.257], [2.007, 6.02, -4.257], [-2.007, 2.007, -4.257], [-2.007, 6.02, -4.257], [-2.007, 10.033, -4.257], [-6.02, 8.027, -2.838], [-6.02, 12.04, -2.838], [2.007, 8.027, -2.838], [-2.007, 4.013, -2.838], [-2.007, 8.027, -2.838], [-2.007, 12.04, -2.838], [-4.013, 4.013, -1.419], [-4.013, 8.027, -1.419], [-4.013, 12.04, -1.419], [-8.027, 8.027, -1.419], [0.0, 4.013, -1.419], [0.0, 8.027, -1.419], [-4.013, 6.02, 0.0], [-4.013, 10.033, 0.0], [-4.013, 14.047, 0.0], [0.0, 2.007, 0.0], [0.0, 6.02, 0.0], [0.0, 10.033, 0.0], [-2.007, 2.007, 1.419], [-2.007, 6.02, 1.419], [-2.007, 10.033, 1.419], [-6.02, 6.02, 1.419], [-6.02, 10.033, 1.419], [2.007, 6.02, 1.419], [-2.007, 4.013, 2.838], [-2.007, 8.027, 2.838], [-2.007, 12.04, 2.838], [-6.02, 8.027, 2.838], [-6.02, 12.04, 2.838], [2.007, 8.027, 2.838], [-8.027, 8.027, 4.257], [0.0, 4.013, 4.257], [0.0, 8.027, 4.257], [-4.013, 4.013, 4.257], [-4.013, 8.027, 4.257], [-4.013, 12.04, 4.257], [-0.1, 2.004, 5.725], [-0.013, 6.023, 5.663], [-0.047, 9.992, 5.803], [-3.962, 5.98, 5.562], [-3.979, 10.097, 5.701], [-3.979, 14.03, 5.664], [-6.046, 10.064, 7.046], [2.009, 6.077, 7.047], [-1.899, 13.865, 6.982], [-2.055, 6.104, 7.065], [-2.085, 10.032, 7.345], [1.95, 9.988, 7.314], [-5.273, 7.929, 8.01], [1.839, 4.088, 8.456], [-2.513, 4.166, 8.56], [-2.826, 7.933, 8.576], [2.143, 7.833, 8.765], [-1.668, 12.112, 8.8], [-3.748, 12.974, 9.974], [-0.089, 7.923, 9.908], [-6.521, 7.701, 9.999], [-5.249, 10.188, 10.188], [-0.549, 5.378, 10.203], [-1.75, 2.929, 10.606], [-0.006, 12.332, 10.851], [1.92, 4.343, 10.956], [3.324, 7.08, 10.989], [-1.306, 9.7, 11.065], [-2.556, 7.051, 10.986], [0.594, 1.746, 11.125], [-4.576, 6.354, 11.839], [-1.912, 11.734, 12.066], [-3.251, 9.008, 12.071], [1.458, 6.378, 12.175], [2.714, 8.964, 12.236], [0.13, 3.686, 12.324], [-3.946, 12.951, 12.528], [-5.268, 10.287, 12.566], [-6.568, 7.596, 12.556], [-1.888, 4.906, 12.522], [0.728, 10.27, 12.546], [-0.566, 7.598, 12.577], [-0.17, 12.469, 13.762], [-2.856, 7.11, 13.795], [-1.53, 9.801, 13.819], [3.176, 7.126, 13.819], [1.836, 4.483, 13.835], [0.495, 1.76, 13.856], [-2.14, 13.691, 14.138], [-3.497, 11.016, 14.165], [-4.822, 8.316, 14.184], [-1.501, 2.972, 14.224], [-0.169, 5.662, 14.208], [1.183, 8.328, 14.229], [-2.025, 4.924, 15.352], [-0.693, 7.608, 15.355], [-5.345, 10.276, 15.359], [0.647, 10.288, 15.353], [-3.997, 12.965, 15.341], [-6.688, 7.598, 15.353], [-4.354, 6.259, 16.066], [-3.02, 8.941, 16.081], [0.332, 3.585, 16.099], [-1.682, 11.614, 16.076], [1.663, 6.268, 16.093], [2.997, 8.935, 16.102], [-2.488, 6.976, 17.218], [-1.151, 9.656, 17.224], [2.205, 4.308, 17.225], [0.188, 12.33, 17.216], [3.539, 6.976, 17.231], [0.859, 1.626, 17.229], [-0.508, 5.771, 17.593], [0.825, 8.45, 17.599], [-3.845, 11.131, 17.586], [-1.847, 3.1, 17.59], [-2.51, 13.798, 17.588], [-5.19, 8.451, 17.582], [-4.204, 6.197, 18.888], [-2.869, 8.873, 18.892], [0.478, 3.523, 18.897], [-1.528, 11.55, 18.892], [1.815, 6.199, 18.898], [3.154, 8.871, 18.899], [-2.231, 4.992, 19.277], [-0.893, 7.669, 19.275], [-5.571, 10.343, 19.27], [0.446, 10.343, 19.277], [-4.234, 13.018, 19.272], [-6.908, 7.666, 19.272], [-0.357, 5.708, 20.409], [0.981, 8.384, 20.413], [-3.699, 11.058, 20.407], [-1.694, 3.032, 20.41], [-2.362, 13.733, 20.408], [-5.037, 8.384, 20.408], [-2.699, 7.043, 21.139], [-1.362, 9.72, 21.141], [1.986, 4.368, 21.142], [-0.022, 12.398, 21.141], [3.323, 7.043, 21.144], [0.648, 1.692, 21.144], [-4.572, 6.329, 22.278], [-3.234, 9.003, 22.273], [0.11, 3.653, 22.276], [-1.895, 11.678, 22.277], [1.451, 6.326, 22.279], [2.787, 9.002, 22.278], [-1.866, 4.856, 22.655], [-0.525, 7.53, 22.654], [-5.208, 10.208, 22.657], [0.812, 10.207, 22.657], [-3.871, 12.88, 22.658], [-6.548, 7.532, 22.658], [-2.855, 7.11, 23.956], [-1.512, 9.78, 23.956], [1.827, 4.428, 23.958], [-0.176, 12.454, 23.958], [3.167, 7.105, 23.956], [0.491, 1.76, 23.962], [-0.149, 5.633, 24.33], [1.19, 8.309, 24.329], [-3.492, 10.98, 24.333], [-1.488, 2.96, 24.336], [-2.153, 13.656, 24.335], [-4.83, 8.312, 24.338], [-2.025, 4.924, 25.464], [-0.683, 7.594, 25.464], [-5.368, 10.272, 25.473], [0.653, 10.267, 25.471], [-4.029, 12.94, 25.468], [-6.705, 7.594, 25.464], [-4.361, 6.26, 26.183], [-3.024, 8.931, 26.182], [0.317, 3.583, 26.192], [-1.689, 11.601, 26.197], [1.663, 6.262, 26.181], [2.998, 8.938, 26.185]]}}], "notes_on_the_results": {"notes": ["at hole barriers under 0.02 eV the Fermi level is inside r²SCAN's own valence band, whose holes may hold the barrier up", "the search could add or remove atoms at the chemical potentials given, as if from a reservoir, and the interface energy includes what that gained; had the two crystals been their only source, with pure elements left over, the same cells would give 1.67 J/m², or less if those elements reacted in turn"]}, "run_times": ["structure search with the learned potential PET-MAD, 3 runs (134 to 241 atoms): 837 to 1,346 s each on 16 vCPUs (AMD EPYC).", "r²SCAN relaxation in our DFT code, 2 runs (134 to 149 atoms): 301 to 305 s each on 16 vCPUs (AMD EPYC, Intel Xeon).", "r²SCAN single point in our DFT code (149 atoms): 725 s on 16 vCPUs (AMD EPYC).", "r²SCAN single point in our DFT code (134 atoms): 202 s on 16 vCPUs (AMD EPYC).", "r²SCAN relaxation in our DFT code (241 atoms): 441 s on 60 vCPUs (AMD EPYC).", "r²SCAN single point in our DFT code (241 atoms): 303 s on 60 vCPUs (AMD EPYC)."]}